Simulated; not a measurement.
{"formula": "InTi2F8", "space_group": "Immm", "property": "a calculation that gave no result", "of": {"calculation": "magnetocrystalline anisotropy", "settings": {"functional": "r2SCAN", "self-consistent": false}}, "method": {"name": "magnetocrystalline anisotropy, for the crystal as relaxed in r²SCAN+U (U = 1.4 eV on Ti)", "program": "dft"}, "notes": ["The remaining notes are on the crystal's structure and ground state.", "r²SCAN+U can choose the wrong magnetic order, or give one to a crystal that really has none.", "A U can give moments to a compound with one d electron that really has none, as it does the metal SrVO₃, and VO₂, whose ions really pair.", "With a U, an order of the d orbitals can distort a crystal far more than it really does."], "caution": "The crystal's structure or ground state is in some doubt; see the notes after the results.", "structure": {"cell": {"a": 3.923, "b": 5.933, "c": 15.789}, "sites": [["In", "2a", 0, 0, 0], ["Ti", "4i", 0, 0, 0.3409], ["F", "4i", 0, 0, 0.2272], ["F", "4j", 0.5, 0, 0.3417], ["F", "8l", 0, 0.2505, 0.4083]], "relaxed_in": "r²SCAN+U (U = 1.4 eV on Ti)", "starting_structure": "a calculated one from the Alexandria database"}, "ground_state": {"method": "r²SCAN+U", "program": "dft", "energy_above_hull_meV_per_atom": 141, "magnetic_order": "ferromagnetic", "kind_of_order_is_decided_in_this_method": false}, "notes_on_the_results": {"notes": ["The anisotropy is not settled, since the spins' response to spin–orbit coupling could not be solved.", "The remaining notes are on the crystal's structure and ground state.", "The crystal's relaxation moved far from the starting structure.", "The crystal's relaxation began in space group P-3m1 with 11 atoms in the primitive cell, and didn't keep that symmetry.", "The magnetic order is undecided, since the lowest states are too close to rank with confidence.", "The ground state's Fermi level lies about 0.4 eV above a gap of about 1.4 eV, with 1 electron between them for every 11 atoms, and about 0.5 eV below a gap of about 0.5 eV, with 1 hole between them for every 11 atoms.", "The crystal comes out as a metal with its U, which suits insulators: a U favours moments, and an order of charges or orbitals that would open a gap can be missed."]}, "run_times": {"this_calculation": ["r²SCAN single point with force-theorem magnetic anisotropy, stopped by an error (11 atoms, 270 k-points, spin-polarised): 46 s on 16 vCPUs (AMD EPYC)."]}}